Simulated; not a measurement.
{"formula": "Ag2CuF4", "space_group": "Cmmm", "property": "electric field gradients and quadrupole couplings", "method": {"name": "r²SCAN+U (U = 3 eV on Cu)", "program": "dft", "known_error": "In our tests on 74 crystals, none a known magnet or with a U, 83 quadrupole couplings lay typically 10% from the measured ones, but small ones can be far off, and in four salts with nearly degenerate d orbitals Fe's Mössbauer splittings were mostly 1.6 to 3 times too large."}, "notes": ["The gradients are for atoms at rest. Vzz is the tensor's principal value of largest size. A coupling is the size of eQVzz/h, for the isotope's tabulated quadrupole moment Q (Stone, IAEA, INDC(NDS)-0833, 2021). A site's number counts its element's sites in the structure's order.", "The gradients are those of the magnetic state, whose order, uneven filling of the orbitals or slight distortion can give a site a gradient or an asymmetry that the structure's symmetry forbids. Where it makes a site's atoms differ, the largest is given. An NQR line leaves out the hyperfine field of that order, which would split it.", "The remaining notes are on the crystal's structure and ground state.", "In our tests on five chlorides and bromides, the gap in r²SCAN with a U was up to 1.5 eV too narrow. We have tested no fluoride, whose gap may be several eV too narrow.", "r²SCAN+U can choose the wrong magnetic order, or give one to a crystal that really has none.", "Where Cu is beyond divalent, the gap and the moments can be false: r²SCAN with a U gave both to LaCuO₃, whose films are paramagnetic metals (Wang et al., arXiv:2504.07369, 2025)."], "caution": "The crystal's structure or ground state is in some doubt; see the notes after the results.", "structure": {"cell": {"a": 6.473, "b": 9.504, "c": 3.007}, "sites": [["Ag", "4i", 0, 0.1578, 0], ["Cu", "2c", 0.5, 0, 0.5], ["F", "4f", 0.25, 0.25, 0.5], ["F", "4g", 0.313, 0, 0]], "relaxed_in": "r²SCAN+U (U = 3 eV on Cu)", "starting_structure": "a calculated one from the Alexandria database"}, "values": {"sites": {"Ag": {"Vzz_1e21_V_per_m2": 8.4, "asymmetry": 0.65}, "Cu": {"Vzz_1e21_V_per_m2": -17.9, "asymmetry": 0.27, "Vzz_axis": "along b", "isotope": "63Cu", "quadrupole_coupling_size_MHz": 95.0, "highest_NQR_line_MHz": 48.0}, "F1": {"Vzz_1e21_V_per_m2": 5.94, "asymmetry": 0.57}, "F2": {"Vzz_1e21_V_per_m2": -9.47, "asymmetry": 0.37}}}, "ground_state": {"method": "r²SCAN+U", "program": "dft", "energy_above_hull_meV_per_atom": 119, "magnetic_order": "ferromagnetic", "kind_of_order_is_decided_in_this_method": false}, "notes_on_the_results": {"notes": ["By Löwdin's projections, Cu's d orbitals hold 9.19 electrons, and dxy + dx²−y² − (dxz + dyz)/2 − dz² is −0.73, with z along the axis of Vzz. These counts move charge from anions to cations, so they compare only between sites with like neighbours, and to about 0.03 electron. A positive imbalance makes Vzz more positive, but uneven p orbitals, which aren't counted, often outweigh it.", "The remaining notes are on the crystal's structure and ground state.", "The crystal lies 119 meV per atom above another structure of this formula, one from our own calculations in space group P2_1/c.", "The magnetic order is undecided, since the lowest states are too close to rank with confidence.", "The electrons with a U may settle in several states, and this is the lowest that a search found in this cell."]}, "run_times": {"this_property": ["r²SCAN+U single point with electric field gradients, 2 runs (7 atoms, spin-polarised): 48 s (4,104 k-points) and 50 s (2,176 k-points) on 16 vCPUs.", "r²SCAN+U single point (7 atoms, 960 k-points, spin-polarised): 14 s on 16 vCPUs (AMD EPYC).", "Together these used 30 vCPU-minutes."]}}